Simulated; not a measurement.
{"formula": "Sr2WN3", "space_group": "P-1", "property": "Seebeck coefficient against doping and temperature", "of": {"carriers": "electrons"}, "method": {"name": "Boltzmann equation at a constant relaxation time, on r²SCAN's bands with spin–orbit coupling", "program": "The DFT code and BoltzTraP2 26.3.1", "known_error": "In our only tests with gaps over 1 eV in r²SCAN, on three oxides and TiCoSb, whose gaps reach 2.2 eV, it fell short of all 14 measured coefficients, typically by a third."}, "notes": ["BoltzTraP2 interpolated the bands from 400 k-points that symmetry leaves distinct, and misses further points near the edges by about 1 meV.", "Each mass is that of one parabolic band with as many electrons and the same conductivity or Seebeck coefficient. Those are of the electrons alone, and count the undoped crystal's own among them.", "The values without an axis are for grains of all orientations side by side. In so low a symmetry the axes are the conductivity's principal ones, which are found anew at each doping and temperature.", "While one sign of carrier conducts, the coefficient depends on how the relaxation time changes with energy, and not on its length. The second set of values has scattering in proportion to the density of states, which in doped crystals missed measurements by more, nearly always falling short, and sometimes had the wrong sign.", "The highest power factor is sought among the dopings of 10¹⁷ to 10²¹ per cm³ that give the coefficient the carriers' own sign, and leave the Fermi level within 0.5 eV of the gap.", "Doping only moves the Fermi level in the static crystal's bands, which is crude at 10²¹ per cm³. Phonon drag and polarons are left out, and whether the crystal can be so doped or so heated isn't calculated.", "The remaining notes are on the crystal's structure and ground state.", "The gap in r²SCAN is typically 20 to 30% too narrow, by our tests."], "caution": "Some of these results are doubtful; see the notes after them.", "structure": {"cell": {"a": 5.939, "b": 6.154, "c": 6.884, "alpha": 72.69, "beta": 68.51, "gamma": 63.92}, "sites": [["Sr", "2i", 0.0822, 0.1923, 0.1815], ["Sr", "2i", 0.3457, 0.5648, 0.2892], ["W", "2i", 0.3482, 0.0629, 0.6935], ["N", "2i", 0.0988, 0.3662, 0.7548], ["N", "2i", 0.3129, 0.9036, 0.4917], ["N", "2i", 0.4106, 0.829, 0.9239]], "relaxed_in": "r²SCAN", "starting_structure": "a guess, made by putting other elements into another crystal's structure, and relaxing or resizing it with learned potentials"}, "values": {"net_doping_per_cm3": [1e+18, 1e+19, 1e+20, 1e+21], "seebeck_coefficient_microvolt_per_K": {"300 K": [-520, -324, -145, -37], "600 K": [-612, -414, -223, -71], "900 K": [-634, -467, -272, -103]}, "seebeck_coefficient_with_scattering_by_density_of_states_microvolt_per_K": {"300 K": [-468, -274, -104, -7], "600 K": [-557, -360, -171, -21], "900 K": [-592, -408, -214, -42]}, "seebeck_coefficient_by_axis_microvolt_per_K": {"best conducting": {"300 K": [-521, -325, -146, -37], "600 K": [-614, -416, -225, -71], "900 K": [-649, -469, -274, -106]}, "second": {"300 K": [-519, -323, -143, -37], "600 K": [-609, -411, -220, -72], "900 K": [-613, -463, -270, -102]}, "third": {"300 K": [-521, -325, -145, -37], "600 K": [-613, -415, -224, -70], "900 K": [-635, -467, -272, -98]}}, "conductivity_over_relaxation_time_1e18_per_ohm_m_s": {"300 K": [0.036, 0.36, 3.5, 29], "600 K": [0.033, 0.33, 3.3, 26], "900 K": [0.035, 0.3, 2.9, 24]}, "conductivity_over_relaxation_time_by_axis_1e18_per_ohm_m_s": {"best conducting": {"300 K": [0.045, 0.45, 4.4, 38], "600 K": [0.042, 0.42, 4.1, 34], "900 K": [0.045, 0.38, 3.8, 31]}, "second": {"300 K": [0.033, 0.33, 3.2, 25], "600 K": [0.031, 0.3, 3.0, 23], "900 K": [0.032, 0.27, 2.6, 21]}, "third": {"300 K": [0.029, 0.29, 2.8, 23], "600 K": [0.027, 0.27, 2.7, 22], "900 K": [0.029, 0.25, 2.4, 19]}}, "undoped_seebeck_coefficient_microvolt_per_K": {"600 K": -837, "900 K": -615}, "undoped_seebeck_coefficient_with_scattering_by_density_of_states_microvolt_per_K": {"600 K": -983, "900 K": -667}, "undoped_seebeck_coefficient_by_axis_microvolt_per_K": {"best conducting": {"600 K": -988, "900 K": -696}, "second": {"600 K": -651, "900 K": -511}, "third": {"600 K": -849, "900 K": -620}}, "undoped_conductivity_over_relaxation_time_1e18_per_ohm_m_s": {"600 K": 0.00021, "900 K": 0.014}, "undoped_conductivity_over_relaxation_time_by_axis_1e18_per_ohm_m_s": {"best conducting": {"600 K": 0.00025, "900 K": 0.017}, "second": {"600 K": 0.00022, "900 K": 0.014}, "third": {"600 K": 0.00017, "900 K": 0.012}}, "undoped_carriers_of_each_sign_per_cm3": {"600 K": 5800000000000000.0, "900 K": 4.3e+17}, "fermi_level_above_the_conduction_band_bottom_eV": {"300 K": [-0.09, -0.03, 0.05, 0.26], "600 K": [-0.24, -0.12, 0.01, 0.24], "900 K": [-0.4, -0.23, -0.04, 0.22]}, "conductivity_mass_in_electron_masses": {"300 K": [0.79, 0.79, 0.81, 0.99], "600 K": [0.85, 0.85, 0.86, 1.1], "900 K": [0.94, 0.94, 0.96, 1.2]}, "seebeck_mass_in_electron_masses": {"300 K": [1.2, 1.2, 1.2, 1.2], "600 K": [1.3, 1.3, 1.3, 1.2], "900 K": [1.3, 1.3, 1.3, 1.2]}, "highest_power_factor_over_relaxation_time_1e10_W_per_m_K2_s": {"300 K": 7.3, "600 K": 19, "900 K": 29}, "doping_at_that_power_factor_per_cm3": {"300 K": 1e+20, "600 K": 3e+20, "900 K": 4e+20}, "seebeck_coefficient_at_that_power_factor_microvolt_per_K": {"300 K": -134, "600 K": -146, "900 K": -162}, "gap_of_these_bands_eV": 1.16}, "ground_state": {"method": "r²SCAN", "program": "dft", "energy_above_hull_meV_per_atom": 31, "magnetic_order": "none"}, "notes_on_the_results": {"notes": ["The undoped crystal's own electrons and holes change the coefficient by 10 μV/K or more up to 10¹⁸ per cm³ at 900 K, and the second set's often at heavier doping and lower temperature too. Those values hang on the gap, and on giving electrons and holes the same relaxation time. r²SCAN usually makes a gap too narrow. HSE06 gives these bands a gap of 1.71 eV.", "The bands have a gap of 1.16 eV, against a gap of 1.15 eV without spin–orbit coupling.", "Within 0.3 eV of their bottom, the conduction bands have minima at a point near k = (0.04, −0.31, 0.18) (2 valleys). Here k is in the reciprocal axes of the conventional cell. Valleys with a barrier of under 15 meV between them count as one.", "The undoped values hang on the gap, and the coefficient above all on the assumption that electrons and holes have the same relaxation time. At 600 K they hold only for a perfect crystal, since a real one's defects can outnumber so few carriers. At 600 K the coefficient can be tens of μV/K off, since the sums count no state over 18 kT from the Fermi level. At 300 K the gap is too wide for the sums to give them."]}, "run_times": {"this_property": ["r²SCAN+SOC single point with band energies, 3 runs (12 atoms, 48 k-points): from 20 s (bands at 106 k-points) to 34 s (bands at 92 k-points) on 16 vCPUs, summing to 87 s.", "BoltzTraP2, band interpolation and Boltzmann transport (12 atoms, 4 bands, 400 irreducible k-points): 5 s on 4 vCPUs (AMD EPYC).", "BoltzTraP2, band interpolation and search for valleys (12 atoms, 4 bands, 400 irreducible k-points): 4 s on 4 vCPUs (AMD EPYC).", "Together these used 24 vCPU-minutes."]}}